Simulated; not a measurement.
{"formula": "As4Te3", "space_group": "R-3m", "property": "band gap", "method": {"name": "HSE06, without phonons or spin–orbit coupling, but for the values that name the coupling", "program": "dft", "known_error": "In our tests HSE06 closed several narrow gaps, of up to 0.3 eV, and an optical one of 0.75 eV. A zero can also be false where the real crystal has a lower symmetry."}, "notes": ["The calculation keeps the crystal's symmetry, so it could miss a gap that needs orbitals or charges to order, or atoms to pair."], "caution": "The crystal's structure or ground state is in some doubt; see the notes after the results.", "structure": {"cell": {"a": 3.988, "c": 39.202}, "sites": [["As", "6c", 0, 0, 0.151], ["As", "6c", 0, 0, 0.2855], ["Te", "3a", 0, 0, 0], ["Te", "6c", 0, 0, 0.4223]], "relaxed_in": "r²SCAN+rVV10", "starting_structure": "a calculated one from the Alexandria database"}, "values": {"band_gap_eV": 0.0, "band_gap_with_spin_orbit_eV": 0.0}, "ground_state": {"method": "r²SCAN+rVV10", "program": "dft", "energy_above_hull_meV_per_atom": 51, "band_gap_eV": 0.0, "band_gap_with_spin_orbit_eV": 0.0, "magnetic_order": "none"}, "notes_on_the_results": {"notes": ["The valence and conduction bands overlap, by at least 0.24 eV.", "When HSE06 is made self-consistent with spin–orbit coupling, any gap is still under 0.05 eV.", "The remaining notes are on the crystal's structure and ground state.", "Another structure of this formula, one built by analogy with a form of Sb₄Te₃, in space group R-3m too but with its atoms arranged differently, lies 8 meV per atom below the crystal."]}, "run_times": {"this_property": ["HSE06 single point with band energies (7 atoms, 100 k-points, bands at 10 k-points): 41 s on 16 vCPUs (Intel Xeon).", "HSE06+SOC single point with band energies (7 atoms, 100 k-points, bands at 3 k-points): 1.9 min on 32 vCPUs (AMD EPYC).", "Together these used 71 vCPU-minutes."]}}